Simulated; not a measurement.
{"formula": "Nb12CuSn3", "space_group": "Pmmm", "property": "Mössbauer parameters", "of": {"nucleus": "119Sn"}, "method": {"name": "r²SCAN", "program": "dft", "known_error": "In our tests its isomer shifts missed 27 measured ones by 0.12 mm/s on average, and its splittings were typically a quarter off, and too large for tin(II)."}, "notes": ["The parameters are for atoms at rest. Velocities are for the γ ray of 23.87 keV. The splitting has the sign of eQVzz, for the excited level's tabulated quadrupole moment Q of −132 mb (Stone, IAEA, INDC(NDS)-0833, 2021). A site's number counts its element's sites in the structure's order.", "The isomer shift is against CaSnO₃ or SnO₂, from the density at the nucleus by a straight line that is fitted to the measured shifts of 27 sites. How well it ranks similar crystals hasn't been tested.", "Spin–orbit coupling is left out, which can move the gradients at and beside Sn. In our tests it moved some heavy elements' by next to nothing, and Bi's in Bi₂Se₃ by over half.", "Where the asymmetry is near 1, the signs and Vzz's axis say little."], "structure": {"cell": {"a": 5.246, "b": 5.262, "c": 10.523}, "sites": [["Nb", "2m", 0, 0.2598, 0], ["Nb", "2n", 0, 0.244, 0.5], ["Nb", "2s", 0.5, 0, 0.1172], ["Nb", "2s", 0.5, 0, 0.3707], ["Nb", "4x", 0.2519, 0.5, 0.2419], ["Cu", "1f", 0.5, 0.5, 0], ["Sn", "1h", 0.5, 0.5, 0.5], ["Sn", "2q", 0, 0, 0.2499]], "relaxed_in": "r²SCAN", "starting_structure": "a calculated one from the Alexandria database"}, "values": {"sites": {"Sn1": {"isomer_shift_mm_per_s": 1.39, "quadrupole_splitting_mm_per_s": -0.25, "Vzz_1e21_V_per_m2": 3.06, "asymmetry": 0.01, "Vzz_axis": "along c"}, "Sn2": {"isomer_shift_mm_per_s": 1.43, "quadrupole_splitting_mm_per_s": 0.04, "Vzz_1e21_V_per_m2": -0.46, "asymmetry": 0.96, "Vzz_axis": "along a"}}, "mean_isomer_shift_mm_per_s": 1.42}, "ground_state": {"method": "r²SCAN", "program": "dft", "energy_above_hull_meV_per_atom": 45, "magnetic_order": "none"}, "notes_on_the_results": {"notes": ["By Löwdin's projections, Sn1's valence shell holds 1.19 s and 3.02 p electrons, of which the p orbital along the axis of Vzz holds 0.99 electrons, and the two across it 1.01 each on average; Sn2's valence shell holds 1.18 s and 2.99 p electrons, of which the p orbital along the axis of Vzz holds 1.00 electrons, and the two across it 1.00 each on average. These counts move charge from anions to cations, so they compare only between sites with like neighbours, and to about 0.03 electron. In our tests an imbalance of under 0.2 electron followed the gradient poorly. In a few test crystals an s electron was worth about +3.6 mm/s of shift, and a p electron −0.4."]}, "run_times": {"this_property": ["r²SCAN single point with electric field gradients, 2 runs (16 atoms): 20 s (294 k-points) and 40 s (648 k-points) on 16 vCPUs (Intel Xeon).", "r²SCAN single point (16 atoms, 294 k-points): 30 s on 16 vCPUs (Intel Xeon).", "Together these used 24 vCPU-minutes."]}}